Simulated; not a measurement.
{"series": "Added F atoms in amorphous In–Ga–Zn oxides with In:Zn = 3:1", "what_changes": "Ga's share of the cations, and the rate of cooling where the members' names differ in it", "about": "These values are gathered from the members' own records, and the series may have further members that aren't given here. A pair of members is compared in the methods that have both. The methods disagree on it if two put it in opposite orders, each by more than any stated margin, and it's otherwise too close to tell if one is within that margin. Signs are counted likewise. A percentage is null where the mean size is within the margin. Agreement between methods doesn't show that they're right.", "quantities": [{"quantity": "the mean over sites of the barrier of the lowest hop found at charge −1 (F moves to another place), in eV", "methods_and_checks": ["Plane-wave PAW DFT in our DFT code, in periodic amorphous cells of about 72 metal atoms that a learned potential quenched and r²SCAN relaxed. r²SCAN found the structures, and the hybrids are single points there. DD-PBE0 has 1/ε∞ of exact exchange, and HISS is a double range-separated hybrid. Each site is an O that was chosen at random, apart from its cell's others. \"HSE06, relaxed\" is no single point, but has each structure converged again in HSE06. At each charge DFT relaxed starting structures about the site. Where a first round of those gave a form of the wanted sort, with an even number of electrons, a learned potential proposed more. The lowest form of that sort was taken, which needn't be the lowest in the cell. Where hops were searched, it then settled, step by step, into any lower minimum that it reaches with its charge kept, either over less than 0.2 eV or, if that minimum is no hop away, by a way no higher than its lowest hop. The film wasn't annealed about it. Only the ion F⁻ was searched, between the film's atoms or in the place of an O that it pushes out. The first starts lay within about 3.5 Å of the chosen O, and were followed wherever they relaxed to. A hop moves the defect by over 1.5 Å, or changes which anions are bonded to each other. It keeps its charge all the way, and in r²SCAN has a barrier back of at least 0.15 eV. Ways on which the charge leaves for a band weren't aimed at, and don't count. A move of under 2.5 Å counts only if the ion both loses a metal and gains one. Changing places with an O was hardly searched. A hop may only cross the void that it's in, and leaving that can take several times as much, so the lowest doesn't show how mobile it is. A hop's barrier is r²SCAN's highest saddle over the start, with no zero-point energy or correction for images. Where it has several, those within 0.1 eV of that one were tested too, and some lower ones, as where its prefactor is large. Its rate adds the waiting time over any of them that lengthens the wait by a quarter or more in some method. An untested one may still be the slowest. A rate is along that one way, and counts no time in any minimum but the start. A hop's end may fall further. A single hop may be undone, so these aren't the activation energies of diffusion. A hop is a site's lowest of its sort in r²SCAN, even where the defect would sooner ionise. A site has no value where none of that sort was converged, and may have none where its search suggests a lower one, so those that have one needn't be typical. Nor has it one in a method in which the hop is shallow, with a filled level at its start or a counted saddle over the conduction edge or within 0.3 eV of it. Of a site's hops that end with the same sort of bonds among anions, only the lowest counts, and none does where a lower way was left unjoined. Two sites that lead to one form and hop count once. The methods share their sites, so they can agree on a difference that is only the sites' scatter. At 14 sites of seven such defects in two compositions, r²SCAN's search was repeated with about twice the starts and paths. Two, of F and Cl in an O's place, found lower starts and hadn't ended. Of the others' 14 lowest barriers, eight stayed within 0.05 eV, and six fell, by 3 to 23%, so a lower hop is often missed. Converged again in cells four times as large, in r²SCAN at the lower cutoff, 13 barriers moved by 0.06 eV (root mean square; 4% of their mean), and one of them by about 20%. Another, which moves 26 atoms, didn't converge there. At the same structures, 94 r²SCAN barriers, none of them O₂'s, differed in VASP by 0.05 eV (root mean square; 4% of their mean), and the oxide ion's by 9%. Against the RPA at the same structures, 131 barriers of F, Cl, N₂ and the oxide ion differed by 8% in r²SCAN, 4% in HSE06, 5% in DD-PBE0 and 14% in HISS (root mean squares, over their mean of 1.3 eV). These defects' prefactors weren't tested, and nor was the harmonic approximation. We know of no measured barrier or rate that is surely this defect's, so these values are unchecked."], "members": [{"member": "In:Ga:Zn = 3:1:1, cooled at 10 K/ps", "note": "Over 14 of 16 sites, with a standard error of about 0.08.", "r²SCAN": 0.87, "HSE06": 0.89, "DD-PBE0": 0.9, "HISS": 0.96, "HSE06, relaxed": 0.89}, {"member": "In:Ga:Zn = 3:2:1, cooled at 10 K/ps", "note": "Over 14 of 16 sites, with a standard error of about 0.09.", "r²SCAN": 0.94, "HSE06": 0.98, "DD-PBE0": 0.98, "HISS": 1.04, "HSE06, relaxed": 0.97}], "agreement": {"margin": 0.13, "all methods": {"on_each_member's_sign": {"agree": 2, "disagree": 0}, "on_each_pair's_order": {"agree": 0, "disagree": 0, "too_close_to_tell": 1}}, "HSE06 against r²SCAN": {"on_each_member's_sign": {"agree": 2, "disagree": 0}, "on_each_pair's_order": {"agree": 0, "disagree": 0, "too_close_to_tell": 1}, "mean_difference": 0.03, "mean_absolute_difference_as_percent_of_the_mean_size": 3.3, "mean_absolute_difference_in_changes_between_members_as_percent_of_their_mean_size": null}, "DD-PBE0 against r²SCAN": {"on_each_member's_sign": {"agree": 2, "disagree": 0}, "on_each_pair's_order": {"agree": 0, "disagree": 0, "too_close_to_tell": 1}, "mean_difference": 0.035, "mean_absolute_difference_as_percent_of_the_mean_size": 3.9, "mean_absolute_difference_in_changes_between_members_as_percent_of_their_mean_size": null}, "HISS against r²SCAN": {"on_each_member's_sign": {"agree": 2, "disagree": 0}, "on_each_pair's_order": {"agree": 0, "disagree": 0, "too_close_to_tell": 1}, "mean_difference": 0.095, "mean_absolute_difference_as_percent_of_the_mean_size": 10.5, "mean_absolute_difference_in_changes_between_members_as_percent_of_their_mean_size": null}, "HSE06, relaxed against r²SCAN": {"on_each_member's_sign": {"agree": 2, "disagree": 0}, "on_each_pair's_order": {"agree": 0, "disagree": 0, "too_close_to_tell": 1}, "mean_difference": 0.025, "mean_absolute_difference_as_percent_of_the_mean_size": 2.8, "mean_absolute_difference_in_changes_between_members_as_percent_of_their_mean_size": null}}}, {"quantity": "the mean over sites of log10 of the rate per second of the lowest hop found at charge −1 (F moves to another place), at 400 °C", "methods_and_checks": ["Plane-wave PAW DFT in our DFT code, in periodic amorphous cells of about 72 metal atoms that a learned potential quenched and r²SCAN relaxed. r²SCAN found the structures, and the hybrids are single points there. DD-PBE0 has 1/ε∞ of exact exchange, and HISS is a double range-separated hybrid. Each site is an O that was chosen at random, apart from its cell's others. \"HSE06, relaxed\" is no single point, but has each structure converged again in HSE06. At each charge DFT relaxed starting structures about the site. Where a first round of those gave a form of the wanted sort, with an even number of electrons, a learned potential proposed more. The lowest form of that sort was taken, which needn't be the lowest in the cell. Where hops were searched, it then settled, step by step, into any lower minimum that it reaches with its charge kept, either over less than 0.2 eV or, if that minimum is no hop away, by a way no higher than its lowest hop. The film wasn't annealed about it. Only the ion F⁻ was searched, between the film's atoms or in the place of an O that it pushes out. The first starts lay within about 3.5 Å of the chosen O, and were followed wherever they relaxed to. A hop moves the defect by over 1.5 Å, or changes which anions are bonded to each other. It keeps its charge all the way, and in r²SCAN has a barrier back of at least 0.15 eV. Ways on which the charge leaves for a band weren't aimed at, and don't count. A move of under 2.5 Å counts only if the ion both loses a metal and gains one. Changing places with an O was hardly searched. A hop may only cross the void that it's in, and leaving that can take several times as much, so the lowest doesn't show how mobile it is. A hop's barrier is r²SCAN's highest saddle over the start, with no zero-point energy or correction for images. Where it has several, those within 0.1 eV of that one were tested too, and some lower ones, as where its prefactor is large. Its rate adds the waiting time over any of them that lengthens the wait by a quarter or more in some method. An untested one may still be the slowest. A rate is along that one way, and counts no time in any minimum but the start. A hop's end may fall further. A single hop may be undone, so these aren't the activation energies of diffusion. A hop is a site's lowest of its sort in r²SCAN, even where the defect would sooner ionise. A site has no value where none of that sort was converged, and may have none where its search suggests a lower one, so those that have one needn't be typical. Nor has it one in a method in which the hop is shallow, with a filled level at its start or a counted saddle over the conduction edge or within 0.3 eV of it. Of a site's hops that end with the same sort of bonds among anions, only the lowest counts, and none does where a lower way was left unjoined. Rates are from harmonic transition-state theory with quantum modes and no thermal expansion, times Skodje and Truhlar's tunnelling factor for a parabolic barrier. A prefactor is one saddle's rate divided by exp(−barrier/kT), so it includes the zero-point energy, which the barrier leaves out. Every method's rate has r²SCAN's prefactor, in which any other mode within 15 cm⁻¹ of zero counts as 15. Two sites that lead to one form and hop count once. The methods share their sites, so they can agree on a difference that is only the sites' scatter. At 14 sites of seven such defects in two compositions, r²SCAN's search was repeated with about twice the starts and paths. Two, of F and Cl in an O's place, found lower starts and hadn't ended. Of the others' 14 lowest barriers, eight stayed within 0.05 eV, and six fell, by 3 to 23%, so a lower hop is often missed. Converged again in cells four times as large, in r²SCAN at the lower cutoff, 13 barriers moved by 0.06 eV (root mean square; 4% of their mean), and one of them by about 20%. Another, which moves 26 atoms, didn't converge there. At the same structures, 94 r²SCAN barriers, none of them O₂'s, differed in VASP by 0.05 eV (root mean square; 4% of their mean), and the oxide ion's by 9%. Against the RPA at the same structures, 131 barriers of F, Cl, N₂ and the oxide ion differed by 8% in r²SCAN, 4% in HSE06, 5% in DD-PBE0 and 14% in HISS (root mean squares, over their mean of 1.3 eV). These defects' prefactors weren't tested, and nor was the harmonic approximation. We know of no measured barrier or rate that is surely this defect's, so these values are unchecked."], "members": [{"member": "In:Ga:Zn = 3:1:1, cooled at 10 K/ps", "note": "Over 14 of 16 sites, with a standard error of about 0.56.", "r²SCAN": 6.5, "HSE06": 6.3, "DD-PBE0": 6.3, "HISS": 5.8, "HSE06, relaxed": 6.4}, {"member": "In:Ga:Zn = 3:2:1, cooled at 10 K/ps", "note": "Over 14 of 16 sites, with a standard error of about 0.67.", "r²SCAN": 5.9, "HSE06": 5.7, "DD-PBE0": 5.6, "HISS": 5.3, "HSE06, relaxed": 5.7}], "agreement": {"margin": 0.95, "all methods": {"on_each_member's_sign": {"agree": 2, "disagree": 0}, "on_each_pair's_order": {"agree": 0, "disagree": 0, "too_close_to_tell": 1}}, "HSE06 against r²SCAN": {"on_each_member's_sign": {"agree": 2, "disagree": 0}, "on_each_pair's_order": {"agree": 0, "disagree": 0, "too_close_to_tell": 1}, "mean_difference": -0.2, "mean_absolute_difference_as_percent_of_the_mean_size": 3.2, "mean_absolute_difference_in_changes_between_members_as_percent_of_their_mean_size": null}, "DD-PBE0 against r²SCAN": {"on_each_member's_sign": {"agree": 2, "disagree": 0}, "on_each_pair's_order": {"agree": 0, "disagree": 0, "too_close_to_tell": 1}, "mean_difference": -0.25, "mean_absolute_difference_as_percent_of_the_mean_size": 4.0, "mean_absolute_difference_in_changes_between_members_as_percent_of_their_mean_size": null}, "HISS against r²SCAN": {"on_each_member's_sign": {"agree": 2, "disagree": 0}, "on_each_pair's_order": {"agree": 0, "disagree": 0, "too_close_to_tell": 1}, "mean_difference": -0.65, "mean_absolute_difference_as_percent_of_the_mean_size": 10.5, "mean_absolute_difference_in_changes_between_members_as_percent_of_their_mean_size": null}, "HSE06, relaxed against r²SCAN": {"on_each_member's_sign": {"agree": 2, "disagree": 0}, "on_each_pair's_order": {"agree": 0, "disagree": 0, "too_close_to_tell": 1}, "mean_difference": -0.15, "mean_absolute_difference_as_percent_of_the_mean_size": 2.4, "mean_absolute_difference_in_changes_between_members_as_percent_of_their_mean_size": null}}}, {"quantity": "the mean over sites of the formation energy at charge −1, in eV", "methods_and_checks": ["Plane-wave PAW DFT in our DFT code, in periodic amorphous cells of about 72 metal atoms that a learned potential quenched and r²SCAN relaxed. r²SCAN found the structures, and the hybrids are single points there. DD-PBE0 has 1/ε∞ of exact exchange, and HISS is a double range-separated hybrid. Each site is an O that was chosen at random, apart from its cell's others. \"HSE06, relaxed\" is no single point, but has each structure converged again in HSE06. At each charge DFT relaxed starting structures about the site. Where a first round of those gave a form of the wanted sort, with an even number of electrons, a learned potential proposed more. The lowest form of that sort was taken, which needn't be the lowest in the cell. Where hops were searched, it then settled, step by step, into any lower minimum that it reaches with its charge kept, either over less than 0.2 eV or, if that minimum is no hop away, by a way no higher than its lowest hop. The film wasn't annealed about it. Only the ion F⁻ was searched, between the film's atoms or in the place of an O that it pushes out. The first starts lay within about 3.5 Å of the chosen O, and were followed wherever they relaxed to. A formation energy has the Fermi level at the same method's conduction edge, counts F from ½F₂ at rest, and has Kumagai and Oba's correction for a charge's images. A site that has no such form, as one that traps nothing, has no value. Two sites that lead to one form count once. The methods share their sites, so they can agree on a difference that is only the sites' scatter. At 30 sites of ten such defects in three compositions, r²SCAN's search was repeated with up to twice the starts and other random shakes. Of their 55 forms, 51 kept their energy within 0.05 eV. The other four differed by 0.3 to 0.5 eV (20 to 35% of r²SCAN's mean gap), two each way, so a search can miss a lower form. In cells four times as large, relaxed again in r²SCAN at the lower cutoff and with no new search, 55 formation energies moved by 0.13 eV, and 39 levels by 0.12 (root mean squares; both about 9% of that gap). Those of charged added O, of two holes and of two trapped electrons moved by up to 0.5. At the same structures, 16 r²SCAN levels differed in VASP by 0.04 eV, and 47 formation energies by 0.08 (root mean squares; 3 and 6% of that gap). No energy or level of this defect in an amorphous film was compared with a measurement, so those and their trends with composition are unchecked. In crystals, the enthalpies of making ZnF₂ and GaF₃ from their metals' oxides and F₂, with O₂ given off, were compared with measured ones, at 298 K and with r²SCAN's harmonic modes. HSE06's were 2.5% off (0.05 eV for each F; a root mean square), within our bar of 0.2 eV, r²SCAN's and DD-PBE0's 3%, and HISS's 6%. HSE06's gap of amorphous InGaZnO₄ is 21% under measured ones, and DD-PBE0's and HISS's are 8 to 9% over."], "members": [{"member": "In:Ga:Zn = 3:1:1, cooled at 10 K/ps", "note": "Over 15 of 16 sites, with a standard error of about 0.07. Hops were searched at 16 sites, which lets a form settle lower.", "r²SCAN": -2.9, "HSE06": -2.85, "DD-PBE0": -3.22, "HISS": -3.53, "HSE06, relaxed": -2.88}, {"member": "In:Ga:Zn = 3:2:1, cooled at 10 K/ps", "note": "Over 15 of 16 sites, with a standard error of about 0.08. Hops were searched at 16 sites, which lets a form settle lower.", "r²SCAN": -3.02, "HSE06": -2.98, "DD-PBE0": -3.39, "HISS": -3.68, "HSE06, relaxed": -3.02}], "agreement": {"margin": 0.11, "all methods": {"on_each_member's_sign": {"agree": 2, "disagree": 0}, "on_each_pair's_order": {"agree": 1, "disagree": 0}}, "HSE06 against r²SCAN": {"on_each_member's_sign": {"agree": 2, "disagree": 0}, "on_each_pair's_order": {"agree": 1, "disagree": 0}, "mean_difference": 0.045, "mean_absolute_difference_as_percent_of_the_mean_size": 1.5, "mean_absolute_difference_in_changes_between_members_as_percent_of_their_mean_size": 8.3}, "DD-PBE0 against r²SCAN": {"on_each_member's_sign": {"agree": 2, "disagree": 0}, "on_each_pair's_order": {"agree": 1, "disagree": 0}, "mean_difference": -0.345, "mean_absolute_difference_as_percent_of_the_mean_size": 11.7, "mean_absolute_difference_in_changes_between_members_as_percent_of_their_mean_size": 41.7}, "HISS against r²SCAN": {"on_each_member's_sign": {"agree": 2, "disagree": 0}, "on_each_pair's_order": {"agree": 1, "disagree": 0}, "mean_difference": -0.645, "mean_absolute_difference_as_percent_of_the_mean_size": 21.8, "mean_absolute_difference_in_changes_between_members_as_percent_of_their_mean_size": 25.0}, "HSE06, relaxed against r²SCAN": {"on_each_member's_sign": {"agree": 2, "disagree": 0}, "on_each_pair's_order": {"agree": 1, "disagree": 0}, "mean_difference": 0.01, "mean_absolute_difference_as_percent_of_the_mean_size": 0.3, "mean_absolute_difference_in_changes_between_members_as_percent_of_their_mean_size": 16.7}}}]}